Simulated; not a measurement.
{"formula": "CuAlSeS", "space_group": "I2_12_12_1", "property": "point defect", "of": {"defect": "Mg on Al's site"}, "method": {"name": "HSE06 supercell at one k-point, with the atoms held where r²SCAN left them after a search in PBEsol, and corrected for its size", "program": "VASP 6.6.1, with our DFT code for the band gap and the permittivities, and pydefect 0.10.1 for the correction"}, "notes": ["Charges from +1 to −1 were calculated, in a supercell of 48 atoms whose images lie 10.2 Å apart. There, at one mean-value k-point, away from Γ, VASP relaxed eight defect structures with PBEsol, and then, with r²SCAN, the best at each charge that the defect held. A relaxation stops, often at its first step in the second functional, once it is predicted to gain under 4 meV more in the first or 8 meV in the second, and that gain is counted. One that runs out of steps may have up to 50 meV left. The size correction (after Kumagai and Oba) uses a static permittivity of 8.3 to 8.6 by axis.", "Only the nearest neighbours are listed, so longer bonds may be left out.", "The remaining notes are on the crystal's structure and ground state.", "r²SCAN puts Cu's and Ag's filled d levels too high, so such a compound's gap is typically 0.6 to 1.1 eV too narrow, and can close."], "caution": "Some of these results are doubtful; see the notes after them.", "structure": {"cell": {"a": 5.447, "b": 5.436, "c": 10.765}, "sites": [["Cu", "4c", 0, 0.25, 0.1395], ["Al", "4c", 0, 0.25, 0.6297], ["Se", "4b", 0.25, 0.4978, 0], ["S", "4a", 0.2614, 0, 0.25]], "relaxed_in": "r²SCAN", "starting_structure": "a calculated one from the Materials Project"}, "values": {"host_band_gap_eV": 2.62, "stable_charges": [0, -1], "transition_levels": [{"charges": "0/-1", "above_valence_band_eV": null, "below_conduction_band_eV": null}]}, "ground_state": {"method": "r²SCAN", "program": "our DFT code", "energy_above_hull_meV_per_atom": 9, "magnetic_order": "none"}, "notes_on_the_results": {"notes": ["VASP then ran HSE06 on two of the defect's structures and on the perfect cell, with the atoms held. Those are the states that were stable in r²SCAN or might become so, and the hybrid hasn't tested any other charge. The valence-band top is the perfect cell's highest level, moved by r²SCAN's step from its k-point to the true top, and the gap of 2.6 eV is HSE06's by our DFT code.", "A carrier is widely spread in the hybrid. In so small a cell its exchange with itself and the size correction then make its level too deep, so that isn't settled. In our tests such acceptors came out 0.15 to 0.35 eV deeper than measured.", "As the Fermi level rises through the gap, the defect's charge goes from 0 to −1. (0/−1) isn't settled, and came out 0.31 eV above the valence-band top and 2.31 eV below the conduction-band bottom. No positive state was found to be stable in the gap.", "Counting from the valence-band top, the study from r²SCAN's energies, in the same gap, has (0/−1) shallow, about 0.15 eV from the valence-band top by a hydrogen-like model.", "At a charge of −1, it has 2 S at 2.41 Å and 2 Se at 2.50 Å, where Al had 2 S at 2.28 Å and 2 Se at 2.38 Å. At a charge of 0, with one unpaired electron, it has 2 S at 2.41 Å and 2 Se at 2.51 Å, where Al had 2 S at 2.28 Å and 2 Se at 2.38 Å.", "At a charge of 0 a carrier has a wide orbital, which in so small a cell gains up to 0.14 eV too much by exchange with itself, so it may be bound that much less.", "HSE06 often makes so wide a gap too narrow, by a few tenths of an eV or, in the widest, by over 2 eV, so levels may lie further from one edge or both than is given, and one just inside the true gap may be missed."], "on_the_method": {"known_error": "Only two deep acceptors' levels were checked, which were 0.06 and 0.13 eV deeper than measured."}}, "run_times": {"this_property": ["Our DFT code, r²SCAN single point (8 atoms, 72 k-points): 6 s on 4 vCPUs (AMD EPYC 9R45).", "Our DFT code, HSE06 single point with band energies (8 atoms, 75 k-points, bands at 3 k-points): 55 s on 16 vCPUs (AMD EPYC).", "Our DFT code, r²SCAN single point with band energies (8 atoms, 128 k-points, bands at 4 k-points): 11 s on 4 vCPUs (AMD EPYC).", "Our DFT code, r²SCAN DFPT Γ-point phonons, permittivity and Born charges with their ground state (8 atoms, 96 k-points, further k-points of its own for the field's response): 32 s on 16 vCPUs (AMD EPYC).", "pydefect, finite-size charge corrections, 8 runs: 2 s each on 4 vCPUs, summing to 16 s.", "Its runs, timed or not, include those on the perfect crystal, and the semilocal search for the defect's structures."]}}